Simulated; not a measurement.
{"formula": "Li3Cu2FeO6", "space_group": "C2/m", "property": "magnetic ground state among collinear orders", "method": {"name": "r²SCAN+U (U = 2.5 eV on Fe)", "program": "dft", "known_error": "On oxides and halides with a U in our tests, it told rightly whether a magnet has a net moment or is an antiferromagnet in 158 of 184, missed measured ordered moments by 0.3 μB on average, and gave an order to 10 of 11 that really have none. Its competing phases and elements may have used any of our builds. Put on one zero, their energies agreed within 0.13 meV per atom in nine of ten, but about one magnetic run in fifty ended in another state."}, "notes": ["The moments are spins alone, and a site's is that within a sphere whose radius is about 0.4 of its atom's shortest bond.", "A label such as O1 counts that element's sites, in the structure's order.", "r²SCAN binds monovalent Cu in oxides too weakly against divalent Cu and the metal, by about 0.1 eV for each Cu atom in our test against measurement. So it makes Cu₂O unstable against CuO and Cu, though the real one is stable."], "caution": "Some of these results are doubtful; see the notes after them.", "structure": {"cell": {"a": 12.734, "b": 2.912, "c": 5.837, "beta": 103.78}, "sites": [["Li", "2a", 0, 0, 0], ["Li", "4i", 0.3294, 0, 0.6669], ["Cu", "4i", 0.333, 0, 0.165], ["Fe", "2c", 0, 0, 0.5], ["O", "4i", 0.1642, 0, 0.5976], ["O", "4i", 0.1727, 0, 0.0703], ["O", "4i", 0.496, 0, 0.2571]], "relaxed_in": "r²SCAN+U (U = 2.5 eV on Fe)", "starting_structure": "a calculated one from the Materials Project"}, "values": {"magnetic_order": "antiferromagnetic", "kind_of_order_is_decided_in_this_method": true, "net_moment_μB_per_formula_unit": 0.0, "site_moments_μB": {"Cu": [1.0, -1.0], "Fe": [3.99, -3.99], "O1": [0.4, -0.4], "O2": [0.48, -0.48], "O3": [0.36, -0.36]}, "list_of_orders": [{"order": "the ground state's order (spins opposed in none of the Cu–Cu pairs at 2.89 Å, none of the Cu–Fe pairs at 2.91 Å, none at 5.02 Å, none at 5.04 Å and all at 5.07 Å)", "energy_meV_per_magnetic_atom": -9.9}, {"order": "parallel spins", "energy_meV_per_magnetic_atom": 0}, {"order": "spins opposed in 1/4 of the Cu–Cu pairs at 2.89 Å, 1/4 of the Cu–Fe pairs at 2.91 Å, 1/4 at 5.02 Å, 3/4 at 5.04 Å and 3/4 at 5.07 Å", "energy_meV_per_magnetic_atom": 21}, {"order": "spins opposed in all of the Cu–Cu pairs at 2.89 Å, none of the Cu–Fe pairs at 2.91 Å, all at 5.02 Å, none at 5.04 Å and 2/3 at 5.07 Å", "energy_meV_per_magnetic_atom": 25}, {"order": "Cu opposed to Fe (spins opposed in none of the Cu–Cu pairs at 2.89 Å, all of the Cu–Fe pairs at 2.91 Å, all at 5.02 Å, all at 5.04 Å and all at 5.07 Å)", "energy_meV_per_magnetic_atom": 25}]}, "ground_state": {"method": "r²SCAN+U", "program": "dft", "energy_above_hull_meV_per_atom": 26}, "notes_on_the_results": {"notes": ["By their coarse meshes of k-points, the list's energies can be several meV off.", "Spins are parallel out to 5.04 Å, and opposed in all of the Cu–Fe pairs at 5.07 Å and in all of the Cu–Cu pairs at 5.08 Å.", "This is the lowest state found from 17 collinear starts. The list's distances and energies, per Cu or Fe atom, are from rougher runs with fewer k-points, on the structure relaxed from parallel spins. With the full k-points, and relaxed only where that promised a gain, this state lies 9.9 meV per Cu or Fe atom below parallel spins. Relaxing this order promised next to no gain, so its structure is the one to which the parallel start relaxed. The list leaves out further states, from +22 up.", "The crystal has moments on Cu, which has no U, and in our tests on such compounds the gap in r²SCAN+U was typically a third of HSE06's."]}}